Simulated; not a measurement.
{"formula": "HgSe", "space_group": "F-43m", "property": "barrier to an atom's migration", "of": {"atom": "Se", "mechanism": "interstitial", "path": "the easiest"}, "method": {"name": "r²SCAN+rVV10 in a supercell, on paths from nudged elastic bands in the learned potential PET-MAD", "program": "The DFT code, with UPET 0.3.1 and ASE 3.30 for the paths", "known_error": "For self-interstitials in our tests, plain r²SCAN was within 0.06 eV of the measured barrier in four pure metals, and 0.8 eV above it in platinum."}, "notes": ["The barrier is the least energy, above the lowest form of one isolated interstitial, at which the hops that were found join into an endless path. The energy to make the interstitial, its binding to other defects, and zero-point motion are left out.", "The potential's own figures, the hops' lengths and the size corrections come from structures that the learned potential PET-MAD relaxed and DFT didn't. The potential was trained on r²SCAN.", "Each energy has its own size correction, for the strain between the defect and its periodic copies, which the potential finds in a cell of 324 atoms.", "The limiting hop is that of DFT's path, and needn't be the one that sets the potential's own barrier.", "The search follows a limited number of forms and hops, and can miss a lower path.", "Fixed settings of the search for hops, unless a run says otherwise: BFGS relaxes the defect's forms to 0.015 eV/Å or for 150 steps, whichever comes first. Each hop is first relaxed halfway along, in up to 5 of the roomiest ways past the atoms in between. Only hops that may bear on a barrier, and a few more, get a band, by one of those ways. Another way gets one only if its middle lies below that band's top, so a lower way can be missed. A band starts with 5 to 9 images between its ends, and has springs of 1 eV/Å² and the improved tangent. FIRE moves it to 0.3 eV/Å or for 25 steps, and then, with its top image climbing and looser limits for the others, to 0.04 eV/Å or for 80 steps. A band that passes a resting place is split there. A top image that hasn't settled is then moved on its own, by BFGS. A hop is given up if its ends relax to other places, if over 0.12 eV/Å is left on its top image, or if an atom jumps over 2.2 Å between images. In a larger cell BFGS relaxes each form and saddle to 0.01 eV/Å or for 110 steps, with a saddle kept from moving along its unstable mode, or along its band if none is found. It counts as lost there if its fastest atom's distance to one of its 4 nearest neighbours changes by over 0.3 Å. Any band still running 120 minutes into the search is stopped, and so is any relaxation at 180 minutes.", "Fixed settings of the denser bands in PET-MAD: up to 12 hops that still have no saddle, and may decide the easiest path or the barrier that was asked for, get such bands from two starts, and keep the lower. Those have 7 to 35 images between their ends, whatever number the run has set, and springs of 5 eV/Å². FIRE moves them whole for up to 250 steps, and only then do their top images climb, by BFGS. They are given up 220 minutes into the search, and in this potential the search's other two limits on time are 180 minutes longer than usual.", "Fixed settings of DFT's correction of a hop: it takes up to 10 quasi-Newton steps, which start from the potential's force constants and move no atom over 0.2 Å. They end once the next is predicted to change the energy by under 0.02 eV, or 0.06 after the last that is allowed, and that change is added. A saddle whose first forces reach 0.15 eV/Å (rms) is also tested by a step off it, if any step is left.", "The values leave out spin–orbit coupling.", "The remaining notes are on the crystal's structure and ground state.", "A real form can lie above another if it is made at high pressure or temperature. DFT can also misrank two forms, as r²SCAN puts rutile above anatase, and hcp Co above bcc."], "caution": "Some of these results are doubtful; see the notes after them.", "values": {"barrier_eV": 0.09, "path_crosses_the_crystal": "in all three directions", "hops_calculated_in_DFT": [{"between": "two like forms of the interstitial", "atoms_move_by_Å": [1.06, 1.06], "saddle_above_the_lowest_form_eV": 0.06}, {"between": "two like forms of the interstitial", "atoms_move_by_Å": [1.26, 1.03, 1.03], "saddle_above_the_lowest_form_eV": 0.09}], "neighbours_of_the_atom_that_moves_farthest": {"at_the_limiting_saddle": "1 Hg at 2.43 Å and 2 Se at 2.57 to 2.68 Å", "nearest_other_atom_there": "Se at 3.38 Å"}, "size_correction_in_the_barrier_eV": -0.04, "by_the_learned_potential_alone": {"barrier_eV": 0.08, "energies_along_the_limiting_hop_without_size_correction_eV": [0.0, 0.02, 0.05, 0.09, 0.08, 0.04, 0.0], "limiting_hop_bows_by_Å": 0.0}}, "structure": {"cell": {"a": 6.145}, "sites": [["Hg", "4a", 0, 0, 0], ["Se", "4c", 0.25, 0.25, 0.25]], "relaxed_in": "r²SCAN+rVV10", "starting_structure": "a measured one from the Crystallography Open Database"}, "ground_state": {"method": "r²SCAN+rVV10", "program": "dft", "energy_above_hull_meV_per_atom": 24, "magnetic_order": "none"}, "notes_on_the_results": {"notes": ["The supercell has 54 atoms and repeats every 13.0 Å, with the crystal's lattice held. The interstitial is neutral, since the crystal comes out as a metal. If the real one has a gap, its interstitial may be charged, and have another barrier.", "As the potential relaxes it, without DFT, the interstitial is a pair of Se atoms 2.38 Å apart, in place of one on a site of Se (1 atom of Hg has moved 1.1 Å).", "For the lowest interstitial and the other saddle, DFT's energy is that of a structure which the potential relaxed and DFT didn't, since DFT's forces on it were already small. The path that was followed crosses the crystal along ⟨110⟩. With other hops, which only the potential followed here and puts no higher than the limiting one, a path crosses the crystal in all three directions.", "On the potential's interstitial and saddle, r²SCAN+rVV10 found forces of 0.05 eV/Å (rms). Relaxing the saddle in r²SCAN+rVV10 moved atoms by up to 0.07 Å. That took 1 step for the saddle.", "Of 23 candidate hops, the potential has a finished band for 7. The search dropped 7 of the 23 beforehand, for lying over about 5 eV halfway or for sliding to another resting place. With no correction for the cell's size, it has the limiting hop's top at 0.09 eV. The lowest hops that this calculation left to the potential are one of 1.44 Å along ⟨110⟩, with its top at 0.10 eV; one in which the interstitial only turns in place, 2 atoms moving by 1.64 and 1.64 Å, at 0.15 eV. Those with no finished band include one in which 2 atoms move, by 2.32 and 0.85 Å, whose roughly relaxed middle lies at 0.22 eV.", "Joining hops into one network in all three directions takes 0.09 eV, by a calculation that rests partly on structures which only the potential relaxed.", "To the potential this lattice is squeezed, with a mean pressure of 1.3 GPa, which can shift its own values.", "In the supercell the potential has 0.09 eV for the saddle that limits its own easiest path, and on the same structures, with no atom moved, a second potential, PET-OMat, has 0.07 eV.", "The remaining notes are on the crystal's structure and ground state.", "The crystal lies 24 meV per atom above another structure of this formula, one from the Materials Project in space group P3_221.", "The ground state's bands, in r²SCAN+rVV10, touch or overlap only slightly, and that functional can close a real gap."]}, "run_times": {"this_property": ["The learned potential PET-MAD, relaxations and nudged elastic bands for an interstitial's hops, then single points of the smaller cell in PET-OMat (55 atoms, at least 7 paths, minima and saddles relaxed again with 325 atoms): 20 min on 16 vCPUs (AMD EPYC).", "The learned potential PET-MAD, finite-difference Hessian to precondition DFT's steps, 3 runs (55 atoms): 55 to 58 s each on 4 vCPUs (AMD EPYC), summing to 2.9 min.", "r²SCAN+rVV10 single point, 4 runs (55 atoms, 4×4×4 k-mesh): 2.2 to 6.6 min each on 16 vCPUs, summing to 16 min.", "Together these used 9.8 vCPU-hours."]}}